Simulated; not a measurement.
{"formula": "MnCl2", "space_group": "R-3m", "property": "relaxed structure and ground state", "method": {"name": "r²SCAN", "program": "ABINIT 10.8.3", "in_general": "The crystal is relaxed with density functional theory in ABINIT, a plane-wave PAW code, using r²SCAN, a meta-GGA functional, with spin. DFT starts from a learned potential's guess (PET-MAD or PET-OMat) where that lies near the starting structure, and from the starting structure too where the guess goes far. A few collinear magnetic orders are tried wherever a moment survives, and the relaxation keeps the starting symmetry unless such an order lowers it. All this is at 0 K, for perfectly ordered crystals, without zero-point energy, spin–orbit coupling, a Hubbard U or long-range dispersion forces. ABINIT's PAW files are the JTH set, which was made with PBE."}, "values": {"volume_Å3_per_atom": 23.75, "density_g_per_cm3": 2.93, "formation_energy_eV_per_atom": -1.614, "band_gap_eV": 3.35, "least_direct_gap_eV": 3.35, "magnetic_order": "antiferromagnetic", "net_spin_moment_μB_per_formula_unit": 0.0, "largest_atomic_spin_moment_μB": 4.45}, "structure": {"cell": {"a": 3.687, "c": 18.157}, "sites": [["Mn", "3a", 0, 0, 0], ["Cl", "6c", 0, 0, 0.257]], "relaxed_in": "r²SCAN", "starting_structure": "a calculated one from the Alexandria database", "before_relaxation": {"space_group": "R-3m", "cell": {"a": 3.71, "c": 19.604}, "sites": [["Mn", "3a", 0, 0, 0], ["Cl", "6c", 0, 0, 0.263]]}}, "notes_on_the_results": {"notes": ["Relaxed MnCl₂: space group R-3m, 3 atoms in the primitive cell, 23.75 Å³ per atom, 2.93 g/cm³", "Neighbours: Mn has 6 Cl at 2.54 Å [MnCl₆ octahedron, angles 87 to 93°]. Cl has 3 Mn at 2.54 Å. The shortest Mn–Mn distance is 3.69 Å.", "The strongest bonds, judged by their lengths, form layers, and the shortest contact between those is Cl–Cl at 3.91 Å.", "Formation energy: −1.614 eV per atom, from antiferromagnetic δ-Mn (space group Im-3m, lower in r²SCAN than its usual form) and Cl₂ molecules.", "Magnetism: antiferromagnetic, with no net moment. Spins are opposed in 2/3 of the Mn–Mn pairs at 3.69 Å. The spins form (110) layers 1.8 Å apart, two up and two down. The moments within atomic spheres, whose radii are about 0.4 of each atom's shortest bond and so grow with it, are Mn ±4.45, Cl ±0.03 μB.", "This is the lowest state found from 11 collinear starts. On the structure relaxed from parallel spins, rougher runs with fewer k-points give the states these energies in meV per Mn, by the share of Mn–Mn pairs that are opposed: this order (2/3 at 3.70 Å, 1/3 at 6.40 Å and 1/3 at 6.45 Å), −3.1; 2/3 at 3.70 Å, 2/3 at 6.40 Å and 2/3 at 6.45 Å, −1.9; 1/3 at 3.70 Å, 2/3 at 6.40 Å and 1/6 at 6.45 Å, −1.5; 2/3 at 3.70 Å, 1/3 at 6.40 Å and 2/3 at 6.45 Å, −1.2; parallel, 0. With each relaxed and with the full k-points, this state lies 2.2 meV per Mn below parallel spins. The list leaves out further states, from −1.0 up.", "This order strains the crystal by up to 0.9% and shifts atoms by up to 0.02 Å, which is averaged out in the structure above.", "Band gap (r²SCAN): 3.35 eV, direct. That is in the zone of the magnetic cell, which is 4 times as large as the crystal's primitive cell and folds its bands."]}, "run_times": {"this_calculation": ["The learned potential PET-OMat, first guess at the structure, which DFT may not use (3 atoms): 12 s on 4 vCPUs (AMD EPYC).", "ABINIT, r²SCAN single point, 17 runs (spin-polarised): from 66 s (3 atoms, 64 k-points, light settings) to 73 min (12 atoms, 32 k-points, light settings) on 16 vCPUs, summing to 2.6 h.", "The learned potential PET-OMat, finite-difference Hessian to precondition DFT's relaxation, 7 runs: from 7 s to 12 s (both of those: 6 atoms) on 4 vCPUs, summing to 73 s.", "ABINIT, r²SCAN relaxation, 8 runs (spin-polarised): from 5.8 min (3 atoms, 64 k-points, 3 steps) to 55 min (12 atoms, 64 k-points, 4 steps) on 16 vCPUs, summing to 3.0 h.", "ABINIT, r²SCAN single point with band energies (12 atoms, 64 k-points, bands at 115 k-points, spin-polarised): 25 min on 16 vCPUs (Intel Xeon).", "Together these used 96 vCPU-hours."]}}